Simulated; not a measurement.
{"formula": "BaCu6As4", "space_group": "I4/mmm", "property": "orbital make-up of the electronic states", "method": {"name": "r²SCAN, with Löwdin's projections of the states", "program": "our DFT code", "known_error": "In our tests on 61 crystals, our DFT code and VASP agreed within 0.05 eV on a centre and 1 point on a share nine times in ten, but another choice of orbitals often changes a share by 10 to 60% of itself, and typically moves a centre by 0.1 eV, or by 0.3 for an early metal's d and 0.7 for a metal's p."}, "notes": ["Our DFT code projects the states on free atoms' orbitals, made orthogonal by Löwdin's method, and our own script averages over energy, so counts and shares are approximate.", "A shell's centre is the mean energy of the middle 80% of its filled states, over all its element's atoms, and its marks are the means around their 10% and 90% points. Its count includes its share of the bonds, so a formally empty shell has one too.", "Energies are from the Fermi level, and states are counted down to −12 eV, or −17 for Ba 5p, As 4s and As 4p. A shell may have gaps between its marks, so its centre is a mean and needn't be a level. Weight in a distant band can pull a mark far out, and the centre too.", "Densities of states are of both spins, and are converged to about 5%, except beside narrow peaks and in dips. Those at the Fermi level are averaged over about 0.1 eV, so beside a steep edge they take in its tail.", "The rest of the states lies in shells that aren't named, such as most elements' outer s, or in no orbital, as between the atoms. Most metals' empty p shells aren't projected on, so their neighbours' counts and shares take in part of that weight.", "The empty d shell of Ba is projected on for the shares, and not for the counts.", "The d shell of Ba is wide enough to take in part of the neighbours' states, so its weight at the Fermi level can be too high.", "These states are calculated without spin–orbit coupling, which would split Ba 5p."], "structure": {"cell": {"a": 4.055, "c": 23.917}, "sites": [["Ba", "2a", 0, 0, 0], ["Cu", "4d", 0, 0.5, 0.25], ["Cu", "8g", 0, 0.5, 0.1322], ["As", "4e", 0, 0, 0.1925], ["As", "4e", 0, 0, 0.4219]], "relaxed_in": "r²SCAN", "starting_structure": "a calculated one from the Alexandria database"}, "values": {"filled_shells": {"Ba 5p": {"electrons_per_atom": 6.0, "centre_eV": -13.68, "lower_mark_eV": -14.1, "upper_mark_eV": -12.8}, "Cu 3d": {"electrons_per_atom": 9.7, "centre_eV": -3.09, "lower_mark_eV": -4.3, "upper_mark_eV": -1.8}, "As 4s": {"electrons_per_atom": 1.7, "centre_eV": -11.36, "lower_mark_eV": -12.7, "upper_mark_eV": -5.6}, "As 4p": {"electrons_per_atom": 4.3, "centre_eV": -3.47, "lower_mark_eV": -6.0, "upper_mark_eV": -0.6}}, "states_at_the_fermi_level_per_eV_per_atom": 0.42, "mean_states_per_eV_per_atom_in_ranges_from_the_fermi_level": {"−1.5 to 0 eV": 0.58, "−0.3 to 0 eV": 0.43, "0 to 0.3 eV": 0.46, "0 to 1.5 eV": 0.24}, "shares_at_the_fermi_level_percent": {"As 4p": 56, "Cu 3d": 29, "Ba 5d": 5, "As 4s": 2, "the rest": 8}, "states_at_the_fermi_level_per_eV_per_atom_of_its_element": {"Ba 5d": 0.25, "Cu 3d": 0.23, "As 4s": 0.021, "As 4p": 0.65}}, "ground_state": {"method": "r²SCAN", "program": "our DFT code", "energy_above_hull_meV_per_atom": 42, "magnetic_order": "none"}, "notes_on_the_results": {"notes": ["Within 1.5 eV of the Fermi level the density of states, per eV and atom and averaged over about 0.1 eV, is highest (0.73) at −1.30 eV. Within 1.5 eV of the Fermi level it is lowest (0.062) at the upper end of that range."]}, "run_times": {"this_property": ["Our DFT code, r²SCAN single point with density of states, 2 runs (11 atoms, 9×9×9 k-mesh, 17×17×17 k-mesh for the density of states): 40 to 42 s each on 16 vCPUs (AMD EPYC).", "Of these, the runs added for the analysis of the shells (methods run: r²SCAN) used 11 vCPU-minutes.", "Of these, the runs added for the analysis of the Fermi level (methods run: r²SCAN) used 11 vCPU-minutes.", "A calculation may also rest on runs that weren't added for it."]}}